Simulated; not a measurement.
{"material": "Ni₃Ge on H-terminated diamond(110)", "family": "contacts to diamond", "design": {"semiconductor": "diamond", "face": "(110)", "contact": "Ni3Ge", "termination": "H"}, "name": "Ni₃Ge on H-terminated diamond(110)", "semiconductor": "diamond", "semiconductor_face": "(110)", "contact": "Ni3Ge", "contact_structure": "Cu₃Au type", "contact_space_group": "Pm-3m", "spin": "none, so any magnetic order is left out", "terminating_element": "H", "segregated_element": null, "method": "Periodic cells of alternating semiconductor and contact, each with two interfaces and its own orientation of the contact, which takes the strain. The learned potential PET-MAD chose each cell's endings and arrangement. Our DFT code then relaxed all but the semiconductor's middle in r²SCAN (PAW, 480 eV). A barrier joins r²SCAN's Fermi level to the bulk's HSE06 band edges through the electrostatic potential in that middle, with spin–orbit coupling in the valence edge. It and the interface energy are means of the cell's two interfaces. The interface energy is against the bulk semiconductor and the strained contact, whose strain energy is the learned potential's, at the chemical potentials given, which are in the middle of any range that is left free, and against the pure element for any added atoms. That with no reservoir has each cell at the potentials that favour it least, of those that the two crystals allow. A relaxation has settled once its forces are under 0.12 eV/Å and the next step promises under 0.03 eV, or once they are under 0.35 eV/Å and two steps have gained under 0.03 eV.", "check_against_measurements": {"summary": "This method failed its comparison with measurements on such contacts. Against published hole barriers of 38 contacts on bare or terminated diamond, it was 0.62 eV off (root mean square), and 0.31 eV too high on average. The difference between two contacts or terminations was 0.66 eV off, which ties with the 0.67 eV of predicting none. Compounds and interface energies are unchecked. That comparison came before terminated faces were made to keep their order, and a rerun of most of those cases was no better. The calculated gap is 5.30 eV, against a measured 5.47 (as quoted by Baumann and Nemanich, Journal of Applied Physics 83, 2072, 1998). So these values are this method's, and aren't known to be a real contact's.", "properties": {}}, "notes": ["every interface is clean and at 0 K; the search lets the outer 3 to 4 Å of each crystal mix, which for a reactive metal can take up most or all of the contact, as that may be only 11 Å thick", "the search is short and can miss the lowest arrangement, and the barriers have no image lowering or band bending", "the k-mesh is shifted to leave out the zone's centre, so states at a band's very edge aren't sampled; a negative barrier means that the Fermi level lies in the band, and its size is rough", "VASP supplied the band edges' small steps from the k-mesh to the true extrema, and the spin–orbit shift", "each face has one terminating atom for each of its outer atoms, and the search favoured arrangements that keep that layer on it under the contact"], "caution": "Some of these results are doubtful; see the notes after them.", "electron_barrier_eV": 4.88, "hole_barrier_eV": 0.41, "hse06_band_gap_eV": 5.3, "interface_energy_J_per_m2": 0.71, "interface_energy_with_no_reservoir_J_per_m2": 0.91, "values_are": "means over the cells", "cells_without_a_result": 0, "barrier_standard_error_eV": 0.08, "barrier_standard_error_is": "from the 0.14 eV by which such a contact's cells usually scatter", "chemical_potentials_against_the_elements_eV": {"C": 0.0, "Ni": -0.16, "Ge": -0.49}, "cells": [{"contact_face": "(110)", "contact_strains_percent": [0.8, 0.8], "area_angstrom2": 35.9, "formula": "C112H16Ge12Ni30", "electron_barrier_eV": 4.93, "hole_barrier_eV": 0.36, "interface_energy_J_per_m2": 0.75, "rough_electron_barriers_at_the_semiconductors_upper_and_lower_faces_from_the_field_in_its_middle_eV": [5.06, 4.8], "k_mesh": [6, 6, 1], "largest_force_eV_per_angstrom": 0.179, "relaxation_settled": true, "thickest_mixed_layer_angstrom": 0.0, "contact_atoms": 42, "contact_atoms_over_3.6_angstrom_from_the_semiconductors": 42, "structure_from_the_learned_potential": {"lattice_angstrom": [[5.035, 3.561, 0.0], [-5.035, 3.561, 0.0], [2.445, -0.605, 35.887]], "species": ["Ge", "Ni", "Ni", "Ge", "Ni", "Ni", "Ni", "Ni", "Ni", "Ge", "Ge", "H", "H", "H", "H", "H", "H", "H", "H", "C", "C", "C", "C", "C", "C", "C", "C", "C", "C", "C", "C", "C", "C", "C", "C", "C", "C", "C", "C", "C", "C", "C", "C", "C", "C", "C", "C", "C", "C", "C", "C", "C", "C", "C", "C", "C", "C", "C", "C", "C", "C", "C", "C", "C", "C", "C", "C", "C", "C", "C", "C", "C", "C", "C", "C", "C", "C", "C", "C", "C", "C", "C", "C", "C", "C", "C", "C", "C", "C", "C", "C", "C", "C", "C", "C", "C", "C", "C", "C", "C", "C", "C", "C", "C", "C", "C", "C", "C", "C", "C", "C", "C", "C", "C", "C", "C", "C", "C", "C", "C", "C", "C", "C", "C", "C", "C", "C", "C", "C", "C", "C", "H", "H", "H", "H", "H", "H", "H", "H", "Ge", "Ge", "Ni", "Ni", "Ni", "Ni", "Ni", "Ge", "Ni", "Ni", "Ge", "Ni", "Ni", "Ni", "Ni", "Ge", "Ge", "Ni", "Ni", "Ni", "Ni", "Ni", "Ni", "Ge", "Ge", "Ni", "Ni", "Ni", "Ni", "Ni", "Ni"], "cartesian_positions_angstrom": [[-2.492, 3.436, -15.546], [0.081, 6.999, -15.531], [-0.032, 3.439, -15.532], [2.542, 3.438, -15.465], [-1.22, 5.355, -14.185], [-1.22, 1.521, -14.185], [1.267, 1.796, -14.184], [1.267, 5.08, -14.184], [-2.496, 3.437, -13.239], [0.202, 6.999, -13.146], [-0.159, 3.438, -13.146], [-0.003, 3.25, -10.318], [1.253, 4.771, -10.331], [0.002, 6.818, -10.322], [-1.257, 1.214, -10.332], [2.518, 3.249, -10.323], [-1.265, 4.769, -10.333], [-2.514, 3.243, -10.324], [1.251, 1.209, -10.329], [1.256, 5.36, -9.41], [-1.26, 5.359, -9.413], [2.516, 2.651, -9.409], [-1.263, 1.799, -9.409], [-0.002, 6.214, -9.41], [-2.521, 2.651, -9.405], [-0.005, 2.65, -9.405], [1.256, 1.801, -9.411], [1.257, 4.447, -8.182], [-1.261, 4.449, -8.183], [-0.001, 7.123, -8.181], [-3.78, 4.45, -8.182], [-0.003, 3.565, -8.18], [2.515, 3.564, -8.181], [3.775, 4.445, -8.182], [-2.521, 3.568, -8.181], [-1.261, 5.34, -6.922], [-0.003, 6.232, -6.921], [1.256, 5.34, -6.924], [1.258, 1.782, -6.923], [-0.004, 2.669, -6.923], [2.517, 2.672, -6.921], [-1.264, 1.779, -6.925], [-2.521, 2.673, -6.922], [2.516, 3.562, -5.662], [-1.26, 4.452, -5.662], [-2.52, 3.563, -5.662], [-0.002, 3.559, -5.664], [-5.038, 3.559, -5.661], [-3.78, 4.453, -5.664], [1.256, 4.453, -5.664], [3.775, 4.452, -5.663], [2.515, 2.672, -4.404], [-1.26, 5.343, -4.403], [1.257, 1.782, -4.404], [-2.517, 2.673, -4.405], [1.26, 5.343, -4.403], [-0.001, 2.673, -4.404], [-0.0, 6.232, -4.402], [-1.259, 1.782, -4.404], [-2.518, 3.561, -3.147], [1.259, 4.451, -3.147], [0.0, 0.0, -3.147], [-1.259, 4.451, -3.147], [0.0, 3.561, -3.147], [-1.259, 0.89, -3.147], [2.518, 3.561, -3.147], [1.259, 0.89, -3.147], [-1.259, 5.341, -1.888], [-2.518, 2.67, -1.888], [1.259, 1.78, -1.888], [0.0, 6.231, -1.888], [1.259, 5.341, -1.888], [0.0, 2.67, -1.888], [-1.259, 1.78, -1.888], [2.518, 2.67, -1.888], [0.0, 0.0, -0.629], [-1.259, 4.451, -0.629], [2.518, 3.561, -0.629], [1.259, 0.89, -0.629], [-2.518, 3.561, -0.629], [1.259, 4.451, -0.629], [0.0, 3.561, -0.629], [-1.259, 0.89, -0.629], [1.259, 1.78, 0.629], [0.0, 6.231, 0.629], [-1.259, 1.78, 0.629], [2.518, 2.67, 0.629], [-1.259, 5.341, 0.629], [-2.518, 2.67, 0.629], [1.259, 5.341, 0.629], [0.0, 2.67, 0.629], [2.518, 3.561, 1.888], [1.259, 0.89, 1.888], [0.0, 3.561, 1.888], [-1.259, 0.89, 1.888], [0.0, 0.0, 1.888], [-1.259, 4.451, 1.888], [-2.518, 3.561, 1.888], [1.259, 4.451, 1.888], [-1.259, 1.78, 3.147], [2.518, 2.67, 3.147], [1.259, 5.341, 3.147], [0.0, 2.67, 3.147], [1.259, 1.78, 3.147], [0.0, 6.231, 3.147], [-1.259, 5.341, 3.147], [-2.518, 2.67, 3.147], [-0.005, 3.562, 4.401], [1.254, 4.453, 4.405], [-0.003, 0.001, 4.402], [3.774, 4.453, 4.404], [-3.779, 4.452, 4.403], [-2.521, 3.559, 4.405], [-1.264, 4.452, 4.404], [2.514, 3.563, 4.404], [-0.006, 6.23, 5.663], [-0.002, 2.67, 5.662], [1.255, 5.349, 5.661], [1.257, 1.786, 5.661], [-2.521, 2.67, 5.668], [-1.264, 5.348, 5.661], [-1.261, 1.788, 5.661], [2.514, 2.671, 5.664], [-0.003, 0.023, 6.889], [-0.002, 3.585, 6.887], [-3.779, 4.438, 6.894], [1.259, 4.436, 6.89], [-1.26, 4.438, 6.892], [-2.519, 3.584, 6.897], [2.516, 3.581, 6.894], [3.774, 4.436, 6.89], [0.001, 6.541, 7.801], [2.517, 2.98, 7.806], [-0.007, 2.985, 7.801], [1.263, 1.468, 7.814], [1.258, 5.027, 7.81], [-1.257, 5.033, 7.809], [-2.518, 2.992, 7.818], [-1.26, 1.465, 7.811], [-0.227, 2.838, 10.609], [0.128, 6.398, 10.61], [-2.567, 2.838, 10.695], [1.196, 1.194, 11.645], [1.197, 4.481, 11.649], [-1.291, 4.752, 11.65], [-1.29, 0.922, 11.652], [2.472, 2.835, 12.93], [-0.102, 2.836, 12.993], [0.01, 6.397, 12.995], [-2.564, 2.833, 13.005], [1.216, 1.073, 14.177], [-1.309, 4.634, 14.179], [1.215, 4.597, 14.179], [-1.309, 1.038, 14.18], [-0.048, 2.834, 15.454], [-0.044, 6.395, 15.457], [2.472, 2.835, 15.421], [-2.565, 2.835, 15.432], [-1.307, 1.052, 16.675], [1.211, 1.054, 16.674], [-1.307, 4.616, 16.675], [1.212, 4.615, 16.675], [-2.562, 2.834, 17.896], [2.469, 2.833, 17.894], [-0.046, 2.834, 17.917], [-0.048, 6.395, 17.93], [1.206, 4.632, 19.172], [-1.303, 1.036, 19.171], [1.207, 1.035, 19.171], [-1.302, 4.632, 19.172]]}, "structure_relaxed_in_r2scan": {"lattice_angstrom": [[5.035, 3.561, 0.0], [-5.035, 3.561, 0.0], [2.448, -0.596, 35.835]], "species": ["Ge", "Ni", "Ni", "Ge", "Ni", "Ni", "Ni", "Ni", "Ni", "Ge", "Ge", "H", "H", "H", "H", "H", "H", "H", "H", "C", "C", "C", "C", "C", "C", "C", "C", "C", "C", "C", "C", "C", "C", "C", "C", "C", "C", "C", "C", "C", "C", "C", "C", "C", "C", "C", "C", "C", "C", "C", "C", "C", "C", "C", "C", "C", "C", "C", "C", "C", "C", "C", "C", "C", "C", "C", "C", "C", "C", "C", "C", "C", "C", "C", "C", "C", "C", "C", "C", "C", "C", "C", "C", "C", "C", "C", "C", "C", "C", "C", "C", "C", "C", "C", "C", "C", "C", "C", "C", "C", "C", "C", "C", "C", "C", "C", "C", "C", "C", "C", "C", "C", "C", "C", "C", "C", "C", "C", "C", "C", "C", "C", "C", "C", "C", "C", "C", "C", "C", "C", "C", "H", "H", "H", "H", "H", "H", "H", "H", "Ge", "Ge", "Ni", "Ni", "Ni", "Ni", "Ni", "Ge", "Ni", "Ni", "Ge", "Ni", "Ni", "Ni", "Ni", "Ge", "Ge", "Ni", "Ni", "Ni", "Ni", "Ni", "Ni", "Ge", "Ge", "Ni", "Ni", "Ni", "Ni", "Ni", "Ni"], "cartesian_positions_angstrom": [[-2.496, 3.436, -15.459], [0.049, 6.996, -15.504], [-0.004, 3.435, -15.497], [2.541, 3.436, -15.427], [-1.229, 5.324, -14.157], [-1.229, 1.548, -14.156], [1.274, 1.762, -14.157], [1.274, 5.109, -14.156], [-2.495, 3.435, -13.138], [0.166, 6.996, -13.112], [-0.121, 3.436, -13.11], [-0.001, 3.253, -10.332], [1.266, 4.775, -10.334], [0.002, 6.809, -10.328], [-1.258, 1.209, -10.337], [2.514, 3.242, -10.338], [-1.26, 4.774, -10.334], [-2.513, 3.241, -10.341], [1.261, 1.213, -10.339], [1.262, 5.363, -9.415], [-1.259, 5.363, -9.414], [2.516, 2.654, -9.419], [-1.255, 1.799, -9.419], [0.002, 6.213, -9.413], [-2.513, 2.653, -9.417], [0.0, 2.656, -9.416], [1.257, 1.8, -9.418], [1.26, 4.446, -8.185], [-1.258, 4.447, -8.185], [-0.0, 7.125, -8.184], [-3.777, 4.448, -8.187], [0.001, 3.563, -8.185], [2.519, 3.563, -8.183], [3.777, 4.447, -8.187], [-2.517, 3.565, -8.184], [-1.26, 5.342, -6.924], [0.001, 6.23, -6.923], [1.261, 5.342, -6.925], [1.257, 1.779, -6.924], [-0.001, 2.672, -6.921], [2.516, 2.67, -6.922], [-1.257, 1.778, -6.923], [-2.514, 2.67, -6.922], [2.518, 3.562, -5.664], [-1.259, 4.451, -5.666], [-2.518, 3.562, -5.665], [-0.0, 3.563, -5.664], [-5.036, 3.562, -5.666], [-3.777, 4.45, -5.664], [1.259, 4.451, -5.666], [3.777, 4.45, -5.663], [2.518, 2.671, -4.405], [-1.258, 5.343, -4.406], [1.258, 1.783, -4.406], [-2.519, 2.672, -4.406], [1.259, 5.342, -4.406], [-0.001, 2.671, -4.406], [0.001, 6.232, -4.408], [-1.26, 1.782, -4.406], [-2.518, 3.561, -3.147], [1.259, 4.451, -3.147], [0.0, 0.0, -3.147], [-1.259, 4.451, -3.147], [0.0, 3.561, -3.147], [-1.259, 0.89, -3.147], [2.518, 3.561, -3.147], [1.259, 0.89, -3.147], [-1.259, 5.341, -1.888], [-2.518, 2.67, -1.888], [1.259, 1.78, -1.888], [0.0, 6.231, -1.888], [1.259, 5.341, -1.888], [0.0, 2.67, -1.888], [-1.259, 1.78, -1.888], [2.518, 2.67, -1.888], [0.0, 0.0, -0.629], [-1.259, 4.451, -0.629], [2.518, 3.561, -0.629], [1.259, 0.89, -0.629], [-2.518, 3.561, -0.629], [1.259, 4.451, -0.629], [0.0, 3.561, -0.629], [-1.259, 0.89, -0.629], [1.259, 1.78, 0.629], [0.0, 6.231, 0.629], [-1.259, 1.78, 0.629], [2.518, 2.67, 0.629], [-1.259, 5.341, 0.629], [-2.518, 2.67, 0.629], [1.259, 5.341, 0.629], [0.0, 2.67, 0.629], [2.518, 3.561, 1.888], [1.259, 0.89, 1.888], [0.0, 3.561, 1.888], [-1.259, 0.89, 1.888], [0.0, 0.0, 1.888], [-1.259, 4.451, 1.888], [-2.518, 3.561, 1.888], [1.259, 4.451, 1.888], [-1.259, 1.78, 3.147], [2.518, 2.67, 3.147], [1.259, 5.341, 3.147], [0.0, 2.67, 3.147], [1.259, 1.78, 3.147], [0.0, 6.231, 3.147], [-1.259, 5.341, 3.147], [-2.518, 2.67, 3.147], [-0.0, 3.56, 4.406], [1.259, 4.45, 4.407], [0.002, -0.002, 4.405], [3.778, 4.449, 4.407], [-3.777, 4.452, 4.407], [-2.517, 3.562, 4.406], [-1.258, 4.452, 4.406], [2.518, 3.56, 4.405], [0.002, 6.228, 5.668], [-0.002, 2.668, 5.668], [1.26, 5.345, 5.668], [1.258, 1.787, 5.668], [-2.518, 2.669, 5.669], [-1.258, 5.347, 5.667], [-1.26, 1.785, 5.668], [2.518, 2.667, 5.667], [-0.001, 0.02, 6.896], [-0.0, 3.579, 6.896], [-3.778, 4.434, 6.899], [1.257, 4.434, 6.9], [-1.257, 4.433, 6.898], [-2.517, 3.581, 6.9], [2.516, 3.58, 6.899], [3.775, 4.432, 6.898], [-0.003, 6.548, 7.814], [2.514, 2.994, 7.819], [-0.001, 2.983, 7.812], [1.254, 1.465, 7.816], [1.261, 5.026, 7.817], [-1.26, 5.022, 7.817], [-2.518, 2.989, 7.822], [-1.266, 1.466, 7.814], [-0.19, 2.84, 10.6], [0.097, 6.4, 10.598], [-2.564, 2.84, 10.625], [1.205, 1.167, 11.644], [1.205, 4.512, 11.644], [-1.298, 4.727, 11.644], [-1.298, 0.952, 11.644], [2.471, 2.839, 12.915], [-0.072, 2.84, 12.991], [-0.02, 6.4, 12.985], [-2.563, 2.839, 12.947], [1.216, 1.06, 14.162], [-1.309, 4.626, 14.162], [1.216, 4.619, 14.163], [-1.308, 1.053, 14.163], [-0.048, 2.839, 15.455], [-0.045, 6.4, 15.45], [2.464, 2.839, 15.393], [-2.556, 2.839, 15.42], [-1.306, 1.042, 16.662], [1.212, 1.059, 16.662], [-1.306, 4.635, 16.662], [1.212, 4.619, 16.662], [-2.564, 2.839, 17.868], [2.469, 2.839, 17.874], [-0.055, 2.839, 17.904], [-0.04, 6.399, 17.931], [1.208, 4.62, 19.161], [-1.303, 1.052, 19.161], [1.208, 1.057, 19.161], [-1.303, 4.625, 19.161]]}}, {"contact_face": "(110)", "contact_strains_percent": [0.8, 0.8], "area_angstrom2": 53.8, "formula": "C192H24Ge18Ni48", "electron_barrier_eV": 4.87, "hole_barrier_eV": 0.43, "interface_energy_J_per_m2": 0.71, "k_mesh": [4, 4, 1], "largest_force_eV_per_angstrom": 0.281, "relaxation_settled": true, "thickest_mixed_layer_angstrom": 0.0, "contact_atoms": 66, "contact_atoms_over_3.6_angstrom_from_the_semiconductors": 66, "structure_from_the_learned_potential": {"lattice_angstrom": [[5.035, 3.561, 0.0], [-5.035, 7.121, 0.0], [-0.238, -0.373, 38.456]], "species": ["Ni", "Ni", "Ni", "Ge", "Ge", "Ge", "Ni", "Ni", "Ni", "Ni", "Ni", "Ni", "Ni", "Ni", "Ni", "Ge", "Ge", "Ge", "H", "H", "H", "H", "H", "H", "H", "H", "H", "H", "H", "H", "C", "C", "C", "C", "C", "C", "C", "C", "C", "C", "C", "C", "C", "C", "C", "C", "C", "C", "C", "C", "C", "C", "C", "C", "C", "C", "C", "C", "C", "C", "C", "C", "C", "C", "C", "C", "C", "C", "C", "C", "C", "C", "C", "C", "C", "C", "C", "C", "C", "C", "C", "C", "C", "C", "C", "C", "C", "C", "C", "C", "C", "C", "C", "C", "C", "C", "C", "C", "C", "C", "C", "C", "C", "C", "C", "C", "C", "C", "C", "C", "C", "C", "C", "C", "C", "C", "C", "C", "C", "C", "C", "C", "C", "C", "C", "C", "C", "C", "C", "C", "C", "C", "C", "C", "C", "C", "C", "C", "C", "C", "C", "C", "C", "C", "C", "C", "C", "C", "C", "C", "C", "C", "C", "C", "C", "C", "C", "C", "C", "C", "C", "C", "C", "C", "C", "C", "C", "C", "C", "C", "C", "C", "C", "C", "C", "C", "C", "C", "C", "C", "C", "C", "C", "C", "C", "C", "C", "C", "C", "C", "C", "C", "C", "C", "C", "C", "C", "C", "C", "C", "C", "C", "C", "C", "C", "C", "C", "C", "C", "C", "C", "C", "C", "C", "C", "C", "C", "C", "C", "C", "C", "C", "H", "H", "H", "H", "H", "H", "H", "H", "H", "H", "H", "H", "Ge", "Ge", "Ge", "Ni", "Ni", "Ni", "Ni", "Ni", "Ni", "Ni", "Ni", "Ni", "Ge", "Ge", "Ge", "Ni", "Ni", "Ni", "Ni", "Ni", "Ni", "Ni", "Ni", "Ni", "Ni", "Ni", "Ni", "Ge", "Ge", "Ge", "Ni", "Ni", "Ni", "Ni", "Ni", "Ni", "Ni", "Ni", "Ni", "Ge", "Ge", "Ge", "Ni", "Ni", "Ni", "Ni", "Ni", "Ni"], "cartesian_positions_angstrom": [[-1.762, 8.502, -15.484], [-0.084, 2.569, -15.485], [1.595, 7.316, -15.484], [4.114, 3.754, -15.478], [0.757, 4.94, -15.475], [-2.6, 6.128, -15.474], [1.179, 0.8, -14.164], [2.011, 3.151, -14.164], [2.856, 5.547, -14.161], [0.333, 9.085, -14.161], [-0.498, 6.733, -14.163], [-1.349, 4.338, -14.163], [0.752, 4.938, -13.075], [4.113, 3.756, -13.08], [-2.6, 6.133, -13.076], [-1.765, 8.503, -13.072], [-0.085, 2.568, -13.072], [1.593, 7.314, -13.071], [-2.513, 6.796, -10.323], [-1.25, 4.771, -10.336], [0.002, 6.804, -10.33], [1.262, 4.768, -10.336], [2.518, 3.232, -10.335], [-0.003, 10.369, -10.324], [1.245, 1.206, -10.33], [1.263, 8.327, -10.322], [-1.255, 8.332, -10.319], [2.52, 6.811, -10.335], [3.776, 4.769, -10.335], [-0.0, 3.253, -10.322], [-2.519, 6.208, -9.399], [2.52, 2.648, -9.41], [-1.256, 5.359, -9.412], [1.256, 1.799, -9.411], [-3.778, 5.357, -9.403], [0.002, 6.214, -9.41], [2.516, 6.218, -9.416], [0.003, 9.775, -9.404], [1.26, 5.359, -9.413], [-1.253, 8.923, -9.4], [-0.004, 2.653, -9.409], [-1.264, 1.799, -9.414], [0.002, 7.122, -8.178], [1.26, 8.006, -8.176], [2.518, 3.561, -8.183], [-3.778, 8.007, -8.181], [3.776, 4.449, -8.183], [-1.256, 4.45, -8.18], [-2.518, 7.128, -8.175], [-1.257, 8.007, -8.176], [5.034, 3.566, -8.178], [0.001, 3.563, -8.182], [2.521, 7.125, -8.182], [1.26, 4.446, -8.183], [-1.258, 5.344, -6.922], [1.258, 1.778, -6.921], [1.256, 8.901, -6.919], [3.775, 5.344, -6.923], [0.004, 6.23, -6.919], [2.517, 2.671, -6.921], [-2.519, 6.23, -6.92], [-1.259, 8.9, -6.917], [0.002, 2.672, -6.922], [1.261, 5.34, -6.924], [-0.003, 9.793, -6.919], [2.516, 6.235, -6.92], [-0.0, 3.563, -5.662], [-1.26, 4.455, -5.66], [-2.515, 7.121, -5.66], [1.256, 8.011, -5.659], [-0.003, 7.121, -5.661], [2.519, 3.561, -5.66], [3.777, 4.453, -5.664], [-3.777, 8.007, -5.662], [-1.259, 8.013, -5.658], [-0.002, -0.002, -5.658], [1.26, 4.454, -5.662], [-2.518, 3.565, -5.662], [0.005, 9.79, -4.4], [-3.772, 5.339, -4.401], [2.518, 2.669, -4.403], [2.517, 6.233, -4.406], [1.26, 1.778, -4.403], [-0.003, 6.232, -4.402], [-1.256, 8.903, -4.401], [-1.259, 1.781, -4.403], [0.002, 2.672, -4.403], [-1.261, 5.342, -4.4], [-2.518, 6.233, -4.402], [1.258, 5.343, -4.401], [-2.518, 7.121, -3.147], [1.259, 8.011, -3.147], [2.518, 3.561, -3.147], [-3.777, 8.011, -3.147], [0.0, 3.561, -3.147], [3.777, 4.451, -3.147], [0.0, 7.121, -3.147], [-1.259, 4.451, -3.147], [0.0, 0.0, -3.147], [-1.259, 8.011, -3.147], [-2.518, 3.561, -3.147], [1.259, 4.451, -3.147], [-1.259, 8.902, -1.888], [-2.518, 6.231, -1.888], [3.777, 5.341, -1.888], [2.518, 2.67, -1.888], [1.259, 5.341, -1.888], [0.0, 2.67, -1.888], [-3.777, 5.341, -1.888], [0.0, 6.231, -1.888], [1.259, 1.78, -1.888], [0.0, 9.792, -1.888], [-1.259, 5.341, -1.888], [2.518, 6.231, -1.888], [0.0, 0.0, -0.629], [-1.259, 8.011, -0.629], [0.0, 3.561, -0.629], [3.777, 4.451, -0.629], [-2.518, 3.561, -0.629], [1.259, 4.451, -0.629], [-2.518, 7.121, -0.629], [1.259, 8.011, -0.629], [2.518, 3.561, -0.629], [1.259, 0.89, -0.629], [0.0, 7.121, -0.629], [-1.259, 4.451, -0.629], [1.259, 1.78, 0.629], [0.0, 9.792, 0.629], [1.259, 5.341, 0.629], [0.0, 2.67, 0.629], [-1.259, 5.341, 0.629], [2.518, 6.231, 0.629], [-1.259, 8.902, 0.629], [-2.518, 6.231, 0.629], [-1.259, 1.78, 0.629], [2.518, 2.67, 0.629], [-3.777, 5.341, 0.629], [0.0, 6.231, 0.629], [2.518, 3.561, 1.888], [1.259, 0.89, 1.888], [-2.518, 3.561, 1.888], [1.259, 4.451, 1.888], [0.0, 7.121, 1.888], [-1.259, 4.451, 1.888], [0.0, 0.0, 1.888], [-1.259, 8.011, 1.888], [0.0, 3.561, 1.888], [3.777, 4.451, 1.888], [-2.518, 7.121, 1.888], [1.259, 8.011, 1.888], [-1.259, 1.78, 3.147], [2.518, 2.67, 3.147], [-1.259, 5.341, 3.147], [2.518, 6.231, 3.147], [-3.777, 5.341, 3.147], [0.0, 6.231, 3.147], [1.259, 1.78, 3.147], [0.0, 9.792, 3.147], [1.259, 5.341, 3.147], [0.0, 2.67, 3.147], [-1.259, 8.902, 3.147], [-2.518, 6.231, 3.147], [-1.257, 4.45, 4.398], [-2.518, 3.563, 4.399], [0.001, 3.56, 4.405], [-0.005, -0.0, 4.402], [-2.519, 7.118, 4.402], [-3.78, 8.009, 4.401], [1.262, 4.448, 4.399], [2.523, 3.56, 4.402], [1.257, 8.013, 4.404], [3.777, 4.456, 4.402], [0.001, 7.12, 4.402], [-1.259, 8.009, 4.404], [-1.253, 5.343, 5.657], [1.263, 5.338, 5.659], [1.266, 1.778, 5.659], [0.0, 9.792, 5.66], [1.258, 8.904, 5.66], [0.003, 2.664, 5.659], [2.52, 6.234, 5.658], [2.524, 2.67, 5.659], [-2.517, 6.228, 5.661], [-1.256, 8.902, 5.659], [0.006, 6.233, 5.662], [-1.258, 1.78, 5.661], [1.264, 8.013, 6.918], [1.262, 0.891, 6.921], [-1.256, 4.452, 6.918], [0.004, 7.122, 6.925], [2.521, 3.565, 6.915], [0.003, 10.682, 6.92], [3.782, 4.454, 6.922], [1.256, 4.446, 6.918], [-1.254, 8.013, 6.918], [2.522, 7.121, 6.918], [-2.512, 7.122, 6.917], [-0.001, 3.557, 6.917], [1.26, 8.906, 8.176], [-0.002, 6.225, 8.181], [-1.261, 5.346, 8.176], [-2.518, 6.228, 8.172], [0.004, 9.788, 8.177], [1.263, 1.783, 8.18], [2.521, 2.67, 8.176], [3.779, 5.346, 8.182], [1.256, 5.343, 8.174], [0.004, 2.666, 8.176], [2.515, 6.23, 8.179], [-1.254, 8.907, 8.177], [1.261, 7.992, 9.4], [-2.515, 7.14, 9.4], [0.006, 7.14, 9.407], [1.258, 4.43, 9.4], [0.002, 3.58, 9.4], [2.518, 3.582, 9.404], [-0.001, 0.015, 9.407], [-3.779, 7.989, 9.404], [-1.248, 4.439, 9.408], [-1.252, 7.992, 9.405], [3.78, 4.431, 9.404], [-2.508, 3.583, 9.408], [1.251, 8.585, 10.318], [1.253, 5.025, 10.317], [-2.506, 6.546, 10.318], [0.006, 6.551, 10.329], [-1.252, 8.588, 10.323], [2.507, 2.982, 10.317], [-1.238, 5.033, 10.325], [0.005, 2.987, 10.319], [-0.003, 10.1, 10.323], [3.79, 5.022, 10.323], [1.255, 1.459, 10.324], [2.537, 6.56, 10.333], [-2.836, 5.758, 13.167], [0.521, 4.573, 13.17], [3.88, 3.383, 13.17], [-0.317, 2.198, 13.177], [-1.996, 8.139, 13.179], [1.362, 6.94, 13.183], [-0.744, 6.34, 14.259], [-1.573, 3.989, 14.26], [-4.098, 7.527, 14.26], [0.107, 8.736, 14.26], [2.618, 5.15, 14.261], [1.782, 2.804, 14.262], [-1.996, 8.131, 15.572], [1.362, 6.944, 15.574], [-0.317, 2.197, 15.574], [-2.836, 5.758, 15.579], [0.521, 4.572, 15.581], [3.878, 3.383, 15.581], [2.619, 5.164, 16.782], [-4.095, 7.538, 16.782], [-0.738, 6.351, 16.782], [-1.578, 3.976, 16.782], [1.779, 2.789, 16.783], [0.101, 8.723, 16.782], [1.359, 6.943, 18.034], [-0.32, 2.196, 18.033], [-1.998, 8.13, 18.033], [0.521, 4.569, 18.052], [3.879, 3.382, 18.052], [-2.836, 5.756, 18.052], [1.778, 2.788, 19.275], [0.1, 8.722, 19.276], [-1.579, 3.975, 19.275], [2.618, 5.163, 19.276], [-4.096, 7.536, 19.275], [-0.74, 6.349, 19.275], [0.518, 4.569, 20.519], [3.876, 3.382, 20.519], [-2.838, 5.756, 20.519], [-0.319, 2.195, 20.501], [-1.997, 8.129, 20.501], [1.36, 6.942, 20.502], [-4.098, 7.535, 21.769], [-0.741, 6.348, 21.769], [2.616, 5.161, 21.77], [1.778, 2.789, 21.769], [0.1, 8.724, 21.77], [-1.579, 3.976, 21.769]]}, "structure_relaxed_in_r2scan": {"lattice_angstrom": [[5.035, 3.561, 0.0], [-5.035, 7.121, 0.0], [-0.24, -0.377, 38.461]], "species": ["Ni", "Ni", "Ni", "Ge", "Ge", "Ge", "Ni", "Ni", "Ni", "Ni", "Ni", "Ni", "Ni", "Ni", "Ni", "Ge", "Ge", "Ge", "H", "H", "H", "H", "H", "H", "H", "H", "H", "H", "H", "H", "C", "C", "C", "C", "C", "C", "C", "C", "C", "C", "C", "C", "C", "C", "C", "C", "C", "C", "C", "C", "C", "C", "C", "C", "C", "C", "C", "C", "C", "C", "C", "C", "C", "C", "C", "C", "C", "C", "C", "C", "C", "C", "C", "C", "C", "C", "C", "C", "C", "C", "C", "C", "C", "C", "C", "C", "C", "C", "C", "C", "C", "C", "C", "C", "C", "C", "C", "C", "C", "C", "C", "C", "C", "C", "C", "C", "C", "C", "C", "C", "C", "C", "C", "C", "C", "C", "C", "C", "C", "C", "C", "C", "C", "C", "C", "C", "C", "C", "C", "C", "C", "C", "C", "C", "C", "C", "C", "C", "C", "C", "C", "C", "C", "C", "C", "C", "C", "C", "C", "C", "C", "C", "C", "C", "C", "C", "C", "C", "C", "C", "C", "C", "C", "C", "C", "C", "C", "C", "C", "C", "C", "C", "C", "C", "C", "C", "C", "C", "C", "C", "C", "C", "C", "C", "C", "C", "C", "C", "C", "C", "C", "C", "C", "C", "C", "C", "C", "C", "C", "C", "C", "C", "C", "C", "C", "C", "C", "C", "C", "C", "C", "C", "C", "C", "C", "C", "C", "C", "C", "C", "C", "C", "H", "H", "H", "H", "H", "H", "H", "H", "H", "H", "H", "H", "Ge", "Ge", "Ge", "Ni", "Ni", "Ni", "Ni", "Ni", "Ni", "Ni", "Ni", "Ni", "Ge", "Ge", "Ge", "Ni", "Ni", "Ni", "Ni", "Ni", "Ni", "Ni", "Ni", "Ni", "Ni", "Ni", "Ni", "Ge", "Ge", "Ge", "Ni", "Ni", "Ni", "Ni", "Ni", "Ni", "Ni", "Ni", "Ni", "Ge", "Ge", "Ge", "Ni", "Ni", "Ni", "Ni", "Ni", "Ni"], "cartesian_positions_angstrom": [[-1.757, 8.507, -15.502], [-0.078, 2.573, -15.502], [1.6, 7.321, -15.501], [4.118, 3.76, -15.47], [0.761, 4.947, -15.469], [-2.596, 6.134, -15.469], [1.184, 0.802, -14.175], [2.017, 3.157, -14.174], [2.864, 5.549, -14.175], [0.337, 9.093, -14.174], [-0.493, 6.736, -14.174], [-1.341, 4.345, -14.174], [0.762, 4.946, -13.074], [4.119, 3.762, -13.071], [-2.595, 6.137, -13.075], [-1.756, 8.509, -13.102], [-0.078, 2.573, -13.103], [1.601, 7.32, -13.102], [-2.522, 6.796, -10.342], [-1.254, 4.772, -10.336], [-0.002, 6.804, -10.333], [1.258, 4.768, -10.342], [2.514, 3.242, -10.335], [0.003, 10.361, -10.334], [1.258, 1.21, -10.335], [1.258, 8.33, -10.331], [-1.26, 8.323, -10.326], [2.516, 6.808, -10.333], [3.768, 4.774, -10.331], [0.0, 3.245, -10.323], [-2.518, 6.209, -9.417], [2.517, 2.652, -9.415], [-1.259, 5.358, -9.413], [1.258, 1.8, -9.415], [-3.779, 5.361, -9.413], [-0.001, 6.213, -9.414], [2.512, 6.217, -9.414], [-0.003, 9.773, -9.41], [1.257, 5.357, -9.417], [-1.261, 8.918, -9.409], [-0.003, 2.65, -9.406], [-1.265, 1.802, -9.408], [0.0, 7.123, -8.181], [1.256, 8.011, -8.182], [2.516, 3.562, -8.183], [-3.776, 8.009, -8.182], [3.773, 4.447, -8.18], [-1.26, 4.445, -8.183], [-2.518, 7.122, -8.187], [-1.259, 8.006, -8.181], [5.034, 3.566, -8.181], [-0.001, 3.564, -8.179], [2.514, 7.125, -8.18], [1.258, 4.446, -8.185], [-1.259, 5.337, -6.922], [1.258, 1.781, -6.921], [1.258, 8.904, -6.922], [3.777, 5.339, -6.919], [-0.001, 6.229, -6.922], [2.517, 2.672, -6.92], [-2.517, 6.23, -6.925], [-1.26, 8.901, -6.923], [-0.002, 2.67, -6.921], [1.257, 5.337, -6.922], [-0.002, 9.793, -6.92], [2.516, 6.228, -6.922], [0.001, 3.558, -5.663], [-1.26, 4.444, -5.665], [-2.521, 7.121, -5.665], [1.259, 8.011, -5.666], [0.001, 7.121, -5.664], [2.516, 3.562, -5.661], [3.776, 4.449, -5.661], [-3.777, 8.012, -5.664], [-1.26, 8.008, -5.665], [0.0, 0.003, -5.663], [1.257, 4.449, -5.66], [-2.521, 3.558, -5.663], [-0.003, 9.792, -4.406], [-3.778, 5.341, -4.406], [2.515, 2.67, -4.404], [2.518, 6.231, -4.403], [1.257, 1.779, -4.404], [0.0, 6.231, -4.405], [-1.261, 8.9, -4.406], [-1.259, 1.78, -4.404], [0.0, 2.671, -4.403], [-1.256, 5.336, -4.407], [-2.515, 6.229, -4.406], [1.26, 5.341, -4.404], [-2.518, 7.121, -3.147], [1.259, 8.011, -3.147], [2.518, 3.561, -3.147], [-3.777, 8.011, -3.147], [0.0, 3.561, -3.147], [3.777, 4.451, -3.147], [0.0, 7.121, -3.147], [-1.259, 4.451, -3.147], [0.0, 0.0, -3.147], [-1.259, 8.011, -3.147], [-2.518, 3.561, -3.147], [1.259, 4.451, -3.147], [-1.259, 8.902, -1.888], [-2.518, 6.231, -1.888], [3.777, 5.341, -1.888], [2.518, 2.67, -1.888], [1.259, 5.341, -1.888], [0.0, 2.67, -1.888], [-3.777, 5.341, -1.888], [0.0, 6.231, -1.888], [1.259, 1.78, -1.888], [0.0, 9.792, -1.888], [-1.259, 5.341, -1.888], [2.518, 6.231, -1.888], [0.0, 0.0, -0.629], [-1.259, 8.011, -0.629], [0.0, 3.561, -0.629], [3.777, 4.451, -0.629], [-2.518, 3.561, -0.629], [1.259, 4.451, -0.629], [-2.518, 7.121, -0.629], [1.259, 8.011, -0.629], [2.518, 3.561, -0.629], [1.259, 0.89, -0.629], [0.0, 7.121, -0.629], [-1.259, 4.451, -0.629], [1.259, 1.78, 0.629], [0.0, 9.792, 0.629], [1.259, 5.341, 0.629], [0.0, 2.67, 0.629], [-1.259, 5.341, 0.629], [2.518, 6.231, 0.629], [-1.259, 8.902, 0.629], [-2.518, 6.231, 0.629], [-1.259, 1.78, 0.629], [2.518, 2.67, 0.629], [-3.777, 5.341, 0.629], [0.0, 6.231, 0.629], [2.518, 3.561, 1.888], [1.259, 0.89, 1.888], [-2.518, 3.561, 1.888], [1.259, 4.451, 1.888], [0.0, 7.121, 1.888], [-1.259, 4.451, 1.888], [0.0, 0.0, 1.888], [-1.259, 8.011, 1.888], [0.0, 3.561, 1.888], [3.777, 4.451, 1.888], [-2.518, 7.121, 1.888], [1.259, 8.011, 1.888], [-1.259, 1.78, 3.147], [2.518, 2.67, 3.147], [-1.259, 5.341, 3.147], [2.518, 6.231, 3.147], [-3.777, 5.341, 3.147], [0.0, 6.231, 3.147], [1.259, 1.78, 3.147], [0.0, 9.792, 3.147], [1.259, 5.341, 3.147], [0.0, 2.67, 3.147], [-1.259, 8.902, 3.147], [-2.518, 6.231, 3.147], [-1.26, 4.454, 4.406], [-2.518, 3.56, 4.405], [-0.002, 3.56, 4.405], [0.001, -0.001, 4.408], [-2.518, 7.12, 4.406], [-3.776, 8.014, 4.405], [1.257, 4.451, 4.404], [2.516, 3.558, 4.408], [1.257, 8.012, 4.407], [3.775, 4.452, 4.406], [0.0, 7.116, 4.405], [-1.257, 8.01, 4.406], [-1.26, 5.344, 5.665], [1.26, 5.34, 5.663], [1.261, 1.78, 5.666], [0.0, 9.791, 5.669], [1.259, 8.9, 5.668], [0.003, 2.67, 5.665], [2.518, 6.229, 5.664], [2.52, 2.668, 5.667], [-2.52, 6.231, 5.665], [-1.258, 8.9, 5.666], [0.002, 6.23, 5.668], [-1.258, 1.78, 5.668], [1.259, 8.009, 6.927], [1.255, 0.89, 6.925], [-1.259, 4.45, 6.923], [0.0, 7.119, 6.928], [2.514, 3.559, 6.926], [-0.005, 10.682, 6.928], [3.772, 4.452, 6.929], [1.258, 4.455, 6.926], [-1.258, 8.009, 6.925], [2.518, 7.119, 6.924], [-2.519, 7.122, 6.924], [0.001, 3.561, 6.924], [1.258, 8.901, 8.189], [0.002, 6.229, 8.19], [-1.258, 5.342, 8.185], [-2.518, 6.228, 8.185], [-0.002, 9.79, 8.19], [1.258, 1.782, 8.189], [2.516, 2.668, 8.189], [3.776, 5.34, 8.193], [1.262, 5.344, 8.189], [-0.003, 2.668, 8.186], [2.521, 6.23, 8.189], [-1.261, 8.902, 8.188], [1.265, 7.989, 9.42], [-2.519, 7.137, 9.417], [0.003, 7.137, 9.424], [1.258, 4.435, 9.422], [0.002, 3.576, 9.422], [2.515, 3.578, 9.422], [-0.002, 0.022, 9.42], [-3.775, 7.994, 9.423], [-1.258, 4.431, 9.419], [-1.259, 7.989, 9.418], [3.771, 4.436, 9.427], [-2.513, 3.574, 9.424], [1.268, 8.578, 10.34], [1.258, 5.025, 10.343], [-2.521, 6.549, 10.338], [0.004, 6.551, 10.348], [-1.263, 8.58, 10.339], [2.511, 2.986, 10.342], [-1.256, 5.015, 10.343], [0.008, 2.985, 10.344], [-0.001, 10.113, 10.34], [3.769, 5.026, 10.348], [1.265, 1.465, 10.344], [2.525, 6.546, 10.348], [-2.835, 5.759, 13.176], [0.522, 4.572, 13.177], [3.879, 3.386, 13.174], [-0.318, 2.2, 13.149], [-1.994, 8.136, 13.152], [1.361, 6.944, 13.153], [-0.742, 6.344, 14.252], [-1.572, 3.987, 14.252], [-4.098, 7.531, 14.25], [0.107, 8.735, 14.251], [2.616, 5.156, 14.251], [1.784, 2.801, 14.25], [-1.996, 8.132, 15.548], [1.361, 6.945, 15.548], [-0.318, 2.198, 15.547], [-2.836, 5.759, 15.578], [0.521, 4.572, 15.578], [3.879, 3.384, 15.577], [2.616, 5.169, 16.775], [-4.098, 7.543, 16.774], [-0.742, 6.356, 16.775], [-1.573, 3.973, 16.775], [1.784, 2.786, 16.774], [0.105, 8.721, 16.775], [1.36, 6.944, 18.026], [-0.318, 2.197, 18.025], [-1.997, 8.131, 18.026], [0.521, 4.571, 18.045], [3.878, 3.384, 18.044], [-2.836, 5.758, 18.045], [1.78, 2.79, 19.27], [0.101, 8.724, 19.27], [-1.577, 3.977, 19.27], [2.619, 5.164, 19.27], [-4.095, 7.537, 19.269], [-0.738, 6.351, 19.27], [0.521, 4.57, 20.514], [3.878, 3.383, 20.514], [-2.836, 5.757, 20.514], [-0.318, 2.196, 20.494], [-1.997, 8.131, 20.494], [1.36, 6.944, 20.494], [-4.092, 7.533, 21.764], [-0.734, 6.346, 21.764], [2.622, 5.159, 21.764], [1.776, 2.794, 21.764], [0.097, 8.729, 21.764], [-1.581, 3.981, 21.764]]}}, {"contact_face": "(100)", "contact_strains_percent": [0.8, -5.0], "area_angstrom2": 35.9, "formula": "C120H16Ge15Ni39", "electron_barrier_eV": 4.85, "hole_barrier_eV": 0.45, "interface_energy_J_per_m2": 0.68, "rough_electron_barriers_at_the_semiconductors_upper_and_lower_faces_from_the_field_in_its_middle_eV": [4.91, 4.79], "k_mesh": [6, 4, 1], "largest_force_eV_per_angstrom": 0.139, "relaxation_settled": true, "thickest_mixed_layer_angstrom": 0.0, "contact_atoms": 54, "contact_atoms_over_3.6_angstrom_from_the_semiconductors": 54, "structure_from_the_learned_potential": {"lattice_angstrom": [[-5.035, 0.0, 0.0], [-2.518, -7.121, 0.0], [0.573, 1.719, 39.65]], "species": ["Ni", "Ni", "Ni", "Ni", "Ni", "Ni", "Ni", "Ni", "Ni", "Ge", "Ge", "Ge", "H", "H", "H", "H", "H", "H", "H", "H", "C", "C", "C", "C", "C", "C", "C", "C", "C", "C", "C", "C", "C", "C", "C", "C", "C", "C", "C", "C", "C", "C", "C", "C", "C", "C", "C", "C", "C", "C", "C", "C", "C", "C", "C", "C", "C", "C", "C", "C", "C", "C", "C", "C", "C", "C", "C", "C", "C", "C", "C", "C", "C", "C", "C", "C", "C", "C", "C", "C", "C", "C", "C", "C", "C", "C", "C", "C", "C", "C", "C", "C", "C", "C", "C", "C", "C", "C", "C", "C", "C", "C", "C", "C", "C", "C", "C", "C", "C", "C", "C", "C", "C", "C", "C", "C", "C", "C", "C", "C", "C", "C", "C", "C", "C", "C", "C", "C", "C", "C", "C", "C", "C", "C", "C", "C", "C", "C", "C", "C", "H", "H", "H", "H", "H", "H", "H", "H", "Ge", "Ge", "Ge", "Ni", "Ni", "Ni", "Ni", "Ni", "Ni", "Ni", "Ni", "Ni", "Ge", "Ni", "Ge", "Ni", "Ge", "Ni", "Ni", "Ni", "Ni", "Ni", "Ni", "Ni", "Ge", "Ni", "Ge", "Ni", "Ge", "Ni", "Ni", "Ni", "Ni", "Ni", "Ni", "Ni", "Ge", "Ni", "Ge", "Ni", "Ge", "Ni"], "cartesian_positions_angstrom": [[-3.137, -3.717, -15.024], [-3.134, -1.342, -15.025], [-5.65, -6.089, -15.024], [-5.653, -3.716, -15.025], [-3.134, -6.09, -15.026], [-0.616, -1.342, -15.026], [-1.878, -4.905, -13.268], [-4.4, -2.533, -13.266], [-1.87, -0.156, -13.266], [-1.88, -2.53, -13.25], [-4.386, -0.158, -13.25], [-4.394, -4.904, -13.239], [-6.286, -5.913, -10.328], [-3.786, -2.352, -10.327], [-3.771, -5.924, -10.321], [-1.258, -2.36, -10.328], [-5.045, -0.317, -10.325], [-5.037, -3.873, -10.324], [-2.515, -0.321, -10.324], [-2.521, -3.875, -10.321], [-3.781, -1.759, -9.407], [-3.777, -5.324, -9.407], [-6.293, -5.322, -9.409], [-1.26, -1.766, -9.41], [-5.035, -4.468, -9.408], [-5.04, -0.908, -9.405], [-2.518, -0.911, -9.403], [-2.518, -4.47, -9.404], [-5.036, -7.117, -8.176], [-5.037, -3.557, -8.179], [-3.778, -2.675, -8.18], [-2.52, -3.559, -8.176], [-6.294, -6.234, -8.181], [-3.774, -6.238, -8.18], [-2.515, -7.12, -8.175], [-1.262, -2.676, -8.18], [-5.036, -4.453, -6.922], [-2.512, -0.892, -6.919], [-2.52, -4.457, -6.921], [-6.294, -5.346, -6.917], [-3.779, -5.347, -6.919], [-1.255, -1.787, -6.919], [-5.034, -0.893, -6.918], [-3.772, -1.782, -6.92], [-6.295, -6.231, -5.657], [-5.036, -7.123, -5.663], [-3.775, -6.234, -5.661], [-5.03, -3.564, -5.664], [-1.254, -2.673, -5.659], [-2.514, -3.564, -5.666], [-3.772, -2.672, -5.662], [-2.516, -7.125, -5.661], [-2.519, -0.892, -4.405], [-2.515, -4.45, -4.406], [-5.03, -4.451, -4.405], [-6.291, -5.338, -4.403], [-3.772, -5.342, -4.405], [-1.26, -1.781, -4.404], [-3.778, -1.782, -4.406], [-5.036, -0.892, -4.404], [-5.036, -3.561, -3.147], [-6.294, -6.231, -3.147], [-2.518, -3.561, -3.147], [-3.777, -6.231, -3.147], [-2.518, 0.0, -3.147], [-3.777, -2.67, -3.147], [0.0, 0.0, -3.147], [-1.259, -2.67, -3.147], [-3.777, -1.78, -1.888], [-5.036, -4.451, -1.888], [-1.259, -1.78, -1.888], [-2.518, -4.451, -1.888], [-3.777, -5.341, -1.888], [-2.518, -0.89, -1.888], [-6.294, -5.341, -1.888], [-5.036, -0.89, -1.888], [-2.518, 0.0, -0.629], [-3.777, -2.67, -0.629], [0.0, 0.0, -0.629], [-1.259, -2.67, -0.629], [-2.518, -3.561, -0.629], [-3.777, -6.231, -0.629], [-5.036, -3.561, -0.629], [-6.294, -6.231, -0.629], [-3.777, -5.341, 0.629], [-2.518, -0.89, 0.629], [-6.294, -5.341, 0.629], [-5.036, -0.89, 0.629], [-1.259, -1.78, 0.629], [-2.518, -4.451, 0.629], [-3.777, -1.78, 0.629], [-5.036, -4.451, 0.629], [-2.518, -3.561, 1.888], [-3.777, -6.231, 1.888], [-5.036, -3.561, 1.888], [-6.294, -6.231, 1.888], [0.0, 0.0, 1.888], [-1.259, -2.67, 1.888], [-2.518, 0.0, 1.888], [-3.777, -2.67, 1.888], [-1.259, -1.78, 3.147], [-2.518, -4.451, 3.147], [-3.777, -1.78, 3.147], [-5.036, -4.451, 3.147], [-6.294, -5.341, 3.147], [-5.036, -0.89, 3.147], [-3.777, -5.341, 3.147], [-2.518, -0.89, 3.147], [-5.037, -3.561, 4.405], [-3.779, -2.67, 4.406], [-2.518, -3.558, 4.403], [-5.033, -7.122, 4.407], [-2.516, -7.12, 4.406], [-1.259, -2.669, 4.406], [-6.292, -6.231, 4.405], [-3.775, -6.231, 4.404], [-5.03, -4.448, 5.665], [-2.512, -4.445, 5.663], [-5.024, -0.89, 5.662], [-3.767, -1.782, 5.664], [-2.509, -0.891, 5.664], [-3.77, -5.34, 5.661], [-6.29, -5.339, 5.66], [-1.249, -1.779, 5.661], [-3.771, -6.232, 6.922], [-2.512, -7.117, 6.919], [-5.03, -7.116, 6.92], [-3.768, -2.671, 6.923], [-5.028, -3.558, 6.925], [-2.508, -3.555, 6.923], [-6.289, -6.231, 6.919], [-1.25, -2.67, 6.92], [-3.77, -1.758, 8.151], [-2.51, -0.905, 8.149], [-1.249, -1.755, 8.146], [-5.025, -4.471, 8.152], [-5.027, -0.906, 8.148], [-3.766, -5.32, 8.151], [-6.284, -5.321, 8.149], [-2.507, -4.468, 8.152], [-2.51, -0.309, 9.066], [-1.248, -2.35, 9.064], [-5.03, -3.882, 9.073], [-3.77, -2.35, 9.07], [-6.287, -5.915, 9.067], [-3.771, -5.912, 9.072], [-5.024, -0.312, 9.065], [-2.509, -3.877, 9.071], [-6.335, -5.552, 12.024], [-3.816, -3.18, 12.032], [-1.297, -0.806, 12.033], [-3.819, -5.556, 12.038], [-1.301, -3.179, 12.043], [-3.816, -0.803, 12.048], [-2.561, -4.367, 13.802], [-5.078, -4.366, 13.802], [-5.078, -6.739, 13.805], [-2.56, -6.739, 13.805], [-5.077, -1.992, 13.805], [-2.56, -1.992, 13.806], [-1.3, -0.807, 15.625], [-3.819, -0.807, 15.609], [-6.335, -5.555, 15.625], [-3.819, -5.554, 15.609], [-3.818, -3.181, 15.624], [-1.301, -3.181, 15.608], [-2.56, -1.994, 17.414], [-5.078, -6.742, 17.415], [-2.56, -6.742, 17.415], [-2.561, -4.368, 17.415], [-5.078, -4.368, 17.415], [-5.078, -1.995, 17.415], [-1.3, -0.809, 19.216], [-3.819, -0.809, 19.214], [-6.336, -5.557, 19.216], [-3.819, -5.557, 19.215], [-3.818, -3.183, 19.216], [-1.301, -3.183, 19.214], [-2.561, -1.996, 21.015], [-5.079, -6.744, 21.015], [-2.561, -6.744, 21.015], [-2.561, -4.37, 21.015], [-5.079, -4.37, 21.015], [-5.079, -1.996, 21.015], [-1.301, -0.812, 22.806], [-3.819, -0.811, 22.82], [-6.336, -5.558, 22.806], [-3.82, -5.558, 22.82], [-3.819, -3.185, 22.806], [-1.302, -3.185, 22.82]]}, "structure_relaxed_in_r2scan": {"lattice_angstrom": [[-5.035, 0.0, 0.0], [-2.518, -7.121, 0.0], [0.575, 1.721, 39.739]], "species": ["Ni", "Ni", "Ni", "Ni", "Ni", "Ni", "Ni", "Ni", "Ni", "Ge", "Ge", "Ge", "H", "H", "H", "H", "H", "H", "H", "H", "C", "C", "C", "C", "C", "C", "C", "C", "C", "C", "C", "C", "C", "C", "C", "C", "C", "C", "C", "C", "C", "C", "C", "C", "C", "C", "C", "C", "C", "C", "C", "C", "C", "C", "C", "C", "C", "C", "C", "C", "C", "C", "C", "C", "C", "C", "C", "C", "C", "C", "C", "C", "C", "C", "C", "C", "C", "C", "C", "C", "C", "C", "C", "C", "C", "C", "C", "C", "C", "C", "C", "C", "C", "C", "C", "C", "C", "C", "C", "C", "C", "C", "C", "C", "C", "C", "C", "C", "C", "C", "C", "C", "C", "C", "C", "C", "C", "C", "C", "C", "C", "C", "C", "C", "C", "C", "C", "C", "C", "C", "C", "C", "C", "C", "C", "C", "C", "C", "C", "C", "H", "H", "H", "H", "H", "H", "H", "H", "Ge", "Ge", "Ge", "Ni", "Ni", "Ni", "Ni", "Ni", "Ni", "Ni", "Ni", "Ni", "Ge", "Ni", "Ge", "Ni", "Ge", "Ni", "Ni", "Ni", "Ni", "Ni", "Ni", "Ni", "Ge", "Ni", "Ge", "Ni", "Ge", "Ni", "Ni", "Ni", "Ni", "Ni", "Ni", "Ni", "Ge", "Ni", "Ge", "Ni", "Ge", "Ni"], "cartesian_positions_angstrom": [[-3.133, -3.716, -15.078], [-3.134, -1.343, -15.084], [-5.654, -6.09, -15.079], [-5.651, -3.716, -15.082], [-3.136, -6.09, -15.083], [-0.617, -1.343, -15.075], [-1.876, -4.903, -13.288], [-4.388, -2.531, -13.285], [-1.881, -0.154, -13.285], [-1.873, -2.529, -13.316], [-4.396, -0.157, -13.316], [-4.393, -4.903, -13.316], [-6.293, -5.914, -10.33], [-3.775, -2.35, -10.336], [-3.774, -5.918, -10.329], [-1.252, -2.355, -10.329], [-5.044, -0.313, -10.332], [-5.032, -3.878, -10.329], [-2.521, -0.318, -10.337], [-2.517, -3.876, -10.332], [-3.776, -1.759, -9.416], [-3.775, -5.322, -9.414], [-6.294, -5.321, -9.413], [-1.257, -1.76, -9.413], [-5.034, -4.47, -9.412], [-5.036, -0.906, -9.414], [-2.517, -0.908, -9.415], [-2.517, -4.468, -9.414], [-5.036, -7.116, -8.184], [-5.034, -3.556, -8.184], [-3.775, -2.673, -8.186], [-2.516, -3.556, -8.184], [-6.296, -6.234, -8.184], [-3.778, -6.233, -8.184], [-2.519, -7.116, -8.183], [-1.258, -2.672, -8.184], [-5.039, -4.449, -6.924], [-2.517, -0.889, -6.923], [-2.522, -4.45, -6.923], [-6.296, -5.342, -6.922], [-3.778, -5.341, -6.923], [-1.256, -1.78, -6.923], [-5.036, -0.888, -6.922], [-3.775, -1.78, -6.924], [-6.296, -6.231, -5.664], [-5.035, -7.121, -5.664], [-3.777, -6.231, -5.665], [-5.037, -3.56, -5.665], [-1.263, -2.67, -5.665], [-2.52, -3.56, -5.666], [-3.781, -2.669, -5.666], [-2.515, -7.122, -5.663], [-2.522, -0.891, -4.406], [-2.518, -4.449, -4.406], [-5.035, -4.45, -4.407], [-6.292, -5.341, -4.406], [-3.774, -5.342, -4.405], [-1.26, -1.781, -4.405], [-3.778, -1.781, -4.407], [-5.039, -0.89, -4.405], [-5.036, -3.561, -3.147], [-6.294, -6.231, -3.147], [-2.518, -3.561, -3.147], [-3.777, -6.231, -3.147], [-2.518, 0.0, -3.147], [-3.777, -2.67, -3.147], [0.0, 0.0, -3.147], [-1.259, -2.67, -3.147], [-3.777, -1.78, -1.888], [-5.036, -4.451, -1.888], [-1.259, -1.78, -1.888], [-2.518, -4.451, -1.888], [-3.777, -5.341, -1.888], [-2.518, -0.89, -1.888], [-6.294, -5.341, -1.888], [-5.036, -0.89, -1.888], [-2.518, 0.0, -0.629], [-3.777, -2.67, -0.629], [0.0, 0.0, -0.629], [-1.259, -2.67, -0.629], [-2.518, -3.561, -0.629], [-3.777, -6.231, -0.629], [-5.036, -3.561, -0.629], [-6.294, -6.231, -0.629], [-3.777, -5.341, 0.629], [-2.518, -0.89, 0.629], [-6.294, -5.341, 0.629], [-5.036, -0.89, 0.629], [-1.259, -1.78, 0.629], [-2.518, -4.451, 0.629], [-3.777, -1.78, 0.629], [-5.036, -4.451, 0.629], [-2.518, -3.561, 1.888], [-3.777, -6.231, 1.888], [-5.036, -3.561, 1.888], [-6.294, -6.231, 1.888], [0.0, 0.0, 1.888], [-1.259, -2.67, 1.888], [-2.518, 0.0, 1.888], [-3.777, -2.67, 1.888], [-1.259, -1.78, 3.147], [-2.518, -4.451, 3.147], [-3.777, -1.78, 3.147], [-5.036, -4.451, 3.147], [-6.294, -5.341, 3.147], [-5.036, -0.89, 3.147], [-3.777, -5.341, 3.147], [-2.518, -0.89, 3.147], [-5.034, -3.558, 4.404], [-3.776, -2.67, 4.403], [-2.516, -3.56, 4.406], [-5.036, -7.12, 4.405], [-2.519, -7.122, 4.404], [-1.26, -2.67, 4.404], [-6.298, -6.232, 4.403], [-3.778, -6.231, 4.405], [-5.035, -4.451, 5.66], [-2.517, -4.451, 5.663], [-5.038, -0.89, 5.663], [-3.776, -1.781, 5.66], [-2.519, -0.89, 5.663], [-3.774, -5.343, 5.664], [-6.292, -5.345, 5.663], [-1.259, -1.783, 5.664], [-3.775, -6.236, 6.926], [-2.516, -7.12, 6.926], [-5.032, -7.121, 6.926], [-3.778, -2.674, 6.923], [-5.035, -3.559, 6.924], [-2.519, -3.56, 6.926], [-6.293, -6.237, 6.925], [-1.26, -2.676, 6.926], [-3.778, -1.766, 8.156], [-2.518, -0.912, 8.157], [-1.258, -1.765, 8.158], [-5.033, -4.47, 8.156], [-5.036, -0.911, 8.156], [-3.775, -5.325, 8.16], [-6.292, -5.323, 8.154], [-2.517, -4.471, 8.158], [-2.516, -0.322, 9.076], [-1.254, -2.356, 9.077], [-5.036, -3.882, 9.075], [-3.776, -2.359, 9.072], [-6.294, -5.915, 9.071], [-3.776, -5.908, 9.085], [-5.033, -0.321, 9.075], [-2.517, -3.883, 9.078], [-6.336, -5.554, 12.046], [-3.818, -3.182, 12.049], [-1.301, -0.808, 12.048], [-3.818, -5.557, 12.015], [-1.301, -3.18, 12.016], [-3.819, -0.807, 12.02], [-2.559, -4.368, 13.812], [-5.077, -4.369, 13.806], [-5.077, -6.742, 13.813], [-2.56, -6.742, 13.808], [-5.078, -1.995, 13.814], [-2.56, -1.995, 13.808], [-1.301, -0.808, 15.636], [-3.818, -0.808, 15.617], [-6.336, -5.555, 15.636], [-3.818, -5.555, 15.617], [-3.818, -3.182, 15.636], [-1.301, -3.182, 15.617], [-2.56, -1.995, 17.43], [-5.077, -6.742, 17.427], [-2.56, -6.742, 17.43], [-2.56, -4.369, 17.427], [-5.077, -4.369, 17.43], [-5.077, -1.995, 17.427], [-1.301, -0.808, 19.234], [-3.818, -0.808, 19.233], [-6.336, -5.556, 19.234], [-3.819, -5.556, 19.234], [-3.818, -3.182, 19.234], [-1.301, -3.182, 19.233], [-2.56, -1.995, 21.037], [-5.078, -6.743, 21.04], [-2.56, -6.743, 21.037], [-2.56, -4.369, 21.04], [-5.077, -4.369, 21.037], [-5.078, -1.995, 21.04], [-1.301, -0.808, 22.832], [-3.819, -0.808, 22.851], [-6.336, -5.556, 22.832], [-3.818, -5.556, 22.851], [-3.819, -3.182, 22.832], [-1.301, -3.182, 22.85]]}}], "notes_on_the_results": {"notes": ["at hole barriers under 0.59 eV the Fermi level is inside r²SCAN's own valence band, whose holes may hold the barrier up", "the search could add or remove atoms at the chemical potentials given, as if from a reservoir, and the interface energy includes what that gained; had the two crystals been their only source, with pure elements left over, the same cells would give 0.91 J/m², or less if those elements reacted in turn"]}, "run_times": ["structure search with the learned potential PET-MAD, 3 runs (170 to 282 atoms): 1,165 to 1,609 s each on 16 vCPUs (AMD EPYC).", "r²SCAN relaxation in our DFT code, 3 runs (170 to 282 atoms): 143 to 510 s each on 16 vCPUs (Intel Xeon).", "r²SCAN single point in our DFT code, 3 runs (170 to 282 atoms): 964 to 2,951 s each on 16 vCPUs (Intel Xeon)."]}